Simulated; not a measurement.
{"formula": "Y6MnGa2", "space_group": "P-62m", "property": "electric field gradients and quadrupole couplings", "method": {"name": "r²SCAN", "program": "dft", "known_error": "In our tests on 74 crystals, none a known magnet or with a U, 83 quadrupole couplings lay typically 10% from the measured ones, but small ones can be far off, and in four salts with nearly degenerate d orbitals Fe's Mössbauer splittings were mostly 1.6 to 3 times too large."}, "notes": ["The gradients are for atoms at rest. Vzz is the tensor's principal value of largest size. A coupling is the size of eQVzz/h, for the isotope's tabulated quadrupole moment Q (Stone, IAEA, INDC(NDS)-0833, 2021). A site's number counts its element's sites in the structure's order.", "The gradients are those of the magnetic state, whose order, uneven filling of the orbitals or slight distortion can give a site a gradient or an asymmetry that the structure's symmetry forbids. Where it makes a site's atoms differ, the largest is given. An NQR line leaves out the hyperfine field of that order, which would split it.", "The remaining notes are on the crystal's structure and ground state.", "r²SCAN can give a metal moments that are too large, or that the real one lacks, and can choose the wrong order."], "caution": "Some of these results are doubtful; see the notes after them.", "structure": {"cell": {"a": 8.398, "c": 3.964}, "sites": [["Y", "3f", 0.4039, 0, 0], ["Y", "3g", 0.7406, 0, 0.5], ["Mn", "1a", 0, 0, 0], ["Ga", "2d", "1/3", "2/3", 0.5]], "relaxed_in": "r²SCAN", "starting_structure": "a calculated one from the Alexandria database"}, "values": {"sites": {"Y1": {"Vzz_1e21_V_per_m2": -2.1, "asymmetry": 0.36}, "Y2": {"Vzz_1e21_V_per_m2": 1.75, "asymmetry": 0.33}, "Mn": {"Vzz_1e21_V_per_m2": 4.69, "asymmetry": 0.0, "isotope": "55Mn", "quadrupole_coupling_size_MHz": 37.4, "highest_NQR_line_MHz": 11.2}, "Ga": {"Vzz_1e21_V_per_m2": 9.98, "asymmetry": 0.0, "Vzz_axis": "along c", "isotope": "69Ga", "quadrupole_coupling_size_MHz": 41.3, "highest_NQR_line_MHz": 20.6}}}, "ground_state": {"method": "r²SCAN", "program": "dft", "energy_above_hull_meV_per_atom": 61, "magnetic_order": "ferrimagnetic"}, "notes_on_the_results": {"notes": ["By Löwdin's projections, Ga's p orbital along the axis of Vzz holds 0.74 electrons, and the two across it 0.99 each on average. These counts move charge from anions to cations, so they compare only between sites with like neighbours, and to about 0.03 electron. In our tests such counts followed large changes of a gradient, but not always those of about 10%.", "At Y1, Y2 and Mn, a coarser mesh of k-points may change the gradient by up to a quarter, or by 0.04 × 10²¹ V/m² where it is small."]}, "run_times": {"this_property": ["r²SCAN single point with electric field gradients, 2 runs (9 atoms, spin-polarised): 37 s (1,024 k-points) and 79 s (2,100 k-points) on 16 vCPUs (AMD EPYC).", "r²SCAN single point (9 atoms, 468 k-points, spin-polarised): 1.9 min on 4 vCPUs (AMD EPYC).", "Together these used 38 vCPU-minutes."]}}